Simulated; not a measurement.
{"formula": "Rb2Ni(SO4)2·6H2O", "space_group": "P2_1/c", "property": "phonon spectrum", "method": {"name": "harmonic phonons by finite displacements in r²SCAN+U", "program": "The DFT code for the forces and phonopy 4.13 for the interpolation, with our own scripts for the force constants and sums", "known_error": "In our tests of r²SCAN on magnetic insulators, mostly with a U, the highest optical frequency at Γ, without any longitudinal shift, was typically 1% from the measured one and at worst 35% (17 crystals), and the entropy, which lacks the spins' part, up to 22% too low (4)."}, "notes": ["The force constants are from frozen waves at 8 distinct wavevectors, on a superlattice that is at least 12 Å across.", "The LO–TO splitting is from Born charges and ε∞ found by perturbation theory with PBEsol+U, on the crystal as relaxed in PBEsol+U, with a U of 6.2 eV on Ni, so the longitudinal modes and the highest frequency are less sure than the rest.", "The optical frequencies at Γ are without the shift of the longitudinal modes.", "The sums over the modes are given whether or not the crystal survives to each temperature, and leave out anharmonicity, thermal expansion and the spins' part.", "An instability between the calculated wavevectors could be missed, as could a weak one to a uniform strain.", "The Debye temperature is that of a Debye spectrum with the same mean frequency, and can lie far from the usual one, which rests on the sound waves.", "The dispersion's lines are in the reciprocal axes of the conventional cell, and run from Γ up to the wave that doubles the primitive cell. A point with * is interpolated, which is least sure for the lowest branches, and can make a real mode imaginary. At ζ = 0 the longitudinal modes have their shift for that direction. Only the lowest and the highest modes are listed, and … stands for the rest.", "Wavevectors q are in the reciprocal axes of the conventional cell.", "The remaining notes are on the crystal's structure and ground state.", "In our tests on oxides of divalent Mn or Ni, the gap in r²SCAN with a U was mostly too narrow, by up to 1.8 eV.", "r²SCAN+U can choose the wrong magnetic order, or give one to a crystal that really has none."], "caution": "The crystal's structure or ground state is in some doubt; see the notes after the results.", "structure": {"cell": {"a": 6.234, "b": 12.349, "c": 9.077, "beta": 105.95}, "sites": [["Rb", "4e", 0.3477, 0.1513, 0.633], ["Ni", "2a", 0, 0, 0], ["H", "4e", 0.009, 0.6856, 0.645], ["H", "4e", 0.0731, 0.596, 0.772], ["H", "4e", 0.0855, 0.1254, 0.244], ["H", "4e", 0.3159, 0.0922, 0.2129], ["H", "4e", 0.3202, 0.6423, 0.5262], ["H", "4e", 0.3389, 0.557, 0.4046], ["S", "4e", 0.2702, 0.6376, 0.0958], ["O", "4e", 0.0247, 0.1108, 0.8315], ["O", "4e", 0.0576, 0.6761, 0.1222], ["O", "4e", 0.16, 0.1125, 0.1636], ["O", "4e", 0.2252, 0.571, 0.9554], ["O", "4e", 0.2993, 0.5648, 0.5014], ["O", "4e", 0.3944, 0.5704, 0.2278], ["O", "4e", 0.4109, 0.732, 0.0827]], "relaxed_in": "r²SCAN+U (U = 2.4 eV on Ni)", "starting_structure": "a measured one from the Crystallography Open Database"}, "values": {"has_imaginary_modes": false, "highest_frequency_cm-1": 3514, "optical_frequencies_at_gamma_cm-1": [38, 41, 49, 50, 52, 52, 57, 58, 65, 66, 71, 82, 83, 83, 86, 92, 92, 97, 100, 100, 102, 105, 109, 114, 120, 122, 123, 127, 128, 132, 134, 139, 140, 144, 146, 151, 157, 159, 160, 162, 166, 181, 185, 188, 193, 193, 193, 199, 204, 218, 222, 243, 244, 250, 250, 256, 260, 264, 265, 267, 277, 278, 284, 319, 320, 339, 347, 367, 371, 380, 380, 406, 410, 424, 426, 434, 438, 439, 444, 458, 460, 467, 473, 564, 570, 588, 597, 600, 600, 605, 606, 608, 613, 614, 620, 622, 626, 627, 628, 629, 630, 635, 637, 658, 665, 667, 673, 780, 782, 787, 788, 825, 825, 829, 829, 831, 844, 844, 845, 890, 897, 898, 907, 909, 911, 912, 913, 914, 924, 929, 931, 978, 978, 979, 979, 1079, 1079, 1079, 1084, 1087, 1100, 1106, 1111, 1126, 1131, 1134, 1158, 1639, 1639, 1640, 1643, 1670, 1670, 1671, 1672, 1686, 1688, 1689, 1691, 3318, 3319, 3319, 3326, 3342, 3342, 3346, 3351, 3357, 3359, 3359, 3362, 3384, 3384, 3389, 3435, 3447, 3449, 3450, 3456, 3460, 3467, 3471, 3481], "highest_longitudinal_frequency_at_gamma_cm-1": 3514, "frequencies_at_zone_boundary_cm-1": {"q = (0, 1/2, 0)": [22, 22, 25, 25, 51, 51, 54, 54, 57, 57, 63, 63, 65, 65, 77, 77, 83, 83, 89, 89, 93, 93, 106, 106, 107, 107, 117, 117, 124, 124, 130, 130, 135, 135, 138, 138, 147, 147, 157, 157, 161, 161, 165, 165, 186, 186, 187, 187, 195, 195, 205, 205, 219, 219, 243, 243, 253, 253, 256, 256, 264, 264, 271, 271, 285, 285, 319, 319, 343, 343, 370, 370, 382, 382, 408, 408, 425, 425, 435, 435, 442, 442, 459, 459, 471, 471, 569, 569, 593, 593, 600, 600, 606, 606, 609, 609, 618, 618, 625, 625, 629, 629, 631, 631, 636, 636, 661, 661, 673, 673, 780, 780, 796, 796, 825, 825, 831, 831, 837, 837, 844, 844, 894, 894, 900, 900, 910, 910, 914, 914, 925, 925, 927, 927, 978, 978, 979, 979, 1079, 1079, 1082, 1082, 1091, 1091, 1120, 1120, 1129, 1129, 1161, 1161, 1639, 1639, 1641, 1641, 1671, 1671, 1672, 1672, 1687, 1687, 1691, 1691, 3318, 3318, 3324, 3324, 3344, 3344, 3351, 3351, 3358, 3358, 3360, 3360, 3384, 3384, 3432, 3432, 3448, 3448, 3455, 3455, 3464, 3464, 3479, 3479], "q = (0, 0, 1/2)": [28, 28, 44, 44, 46, 46, 51, 51, 56, 56, 65, 65, 68, 68, 78, 78, 89, 89, 93, 93, 100, 100, 105, 105, 109, 109, 115, 115, 116, 116, 124, 124, 135, 135, 139, 139, 142, 142, 147, 147, 154, 154, 169, 169, 181, 181, 197, 197, 204, 204, 215, 215, 220, 220, 243, 243, 250, 250, 254, 254, 263, 263, 275, 275, 284, 284, 313, 313, 341, 341, 371, 371, 381, 381, 411, 411, 424, 424, 438, 438, 440, 440, 464, 464, 466, 466, 562, 562, 592, 592, 602, 602, 604, 604, 614, 614, 618, 618, 622, 622, 627, 627, 631, 631, 636, 636, 660, 660, 673, 673, 779, 779, 790, 790, 827, 827, 831, 831, 835, 835, 844, 844, 894, 894, 905, 905, 910, 910, 915, 915, 919, 919, 931, 931, 978, 978, 979, 979, 1077, 1077, 1081, 1081, 1096, 1096, 1105, 1105, 1142, 1142, 1164, 1164, 1640, 1640, 1643, 1643, 1670, 1670, 1672, 1672, 1689, 1689, 1691, 1691, 3320, 3320, 3330, 3330, 3344, 3344, 3357, 3357, 3357, 3357, 3362, 3362, 3386, 3386, 3406, 3406, 3448, 3448, 3456, 3456, 3473, 3473, 3487, 3487], "q = (1/2, 1/2, 1/2)": [39, 39, 46, 46, 48, 48, 56, 56, 60, 60, 68, 68, 69, 69, 83, 83, 85, 85, 89, 89, 97, 97, 103, 103, 110, 110, 115, 115, 119, 119, 127, 127, 132, 132, 132, 132, 140, 140, 141, 141, 157, 157, 168, 168, 179, 179, 196, 196, 200, 200, 215, 215, 227, 227, 241, 241, 254, 254, 257, 257, 263, 263, 270, 270, 290, 290, 315, 315, 331, 331, 369, 369, 375, 375, 401, 401, 433, 433, 439, 439, 448, 448, 462, 462, 470, 470, 561, 561, 586, 586, 597, 597, 608, 608, 613, 613, 615, 615, 621, 621, 630, 630, 646, 646, 648, 648, 661, 661, 674, 674, 783, 783, 786, 786, 819, 819, 839, 839, 842, 842, 849, 849, 887, 887, 902, 902, 910, 910, 915, 915, 916, 916, 926, 926, 978, 978, 978, 978, 1089, 1089, 1089, 1089, 1110, 1110, 1112, 1112, 1136, 1136, 1139, 1139, 1641, 1641, 1642, 1642, 1670, 1670, 1673, 1673, 1685, 1685, 1690, 1690, 3321, 3321, 3321, 3321, 3340, 3340, 3344, 3344, 3364, 3364, 3371, 3371, 3386, 3386, 3404, 3404, 3435, 3435, 3439, 3439, 3491, 3491, 3498, 3498], "q = (0, 1/2, 1/2)": [40, 40, 44, 44, 49, 49, 50, 50, 58, 58, 64, 64, 67, 67, 77, 77, 81, 81, 93, 93, 97, 97, 107, 107, 111, 111, 114, 114, 116, 116, 128, 128, 132, 132, 137, 137, 139, 139, 149, 149, 162, 162, 166, 166, 182, 182, 197, 197, 204, 204, 216, 216, 220, 220, 244, 244, 247, 247, 258, 258, 261, 261, 277, 277, 281, 281, 312, 312, 341, 341, 370, 370, 382, 382, 411, 411, 425, 425, 438, 438, 439, 439, 464, 464, 466, 466, 562, 562, 592, 592, 600, 600, 604, 604, 614, 614, 618, 618, 621, 621, 628, 628, 631, 631, 636, 636, 660, 660, 673, 673, 779, 779, 791, 791, 828, 828, 829, 829, 836, 836, 843, 843, 895, 895, 902, 902, 909, 909, 917, 917, 922, 922, 928, 928, 978, 978, 979, 979, 1078, 1078, 1080, 1080, 1096, 1096, 1104, 1104, 1141, 1141, 1167, 1167, 1641, 1641, 1642, 1642, 1670, 1670, 1673, 1673, 1689, 1689, 1690, 1690, 3322, 3322, 3326, 3326, 3345, 3345, 3356, 3356, 3358, 3358, 3360, 3360, 3391, 3391, 3404, 3404, 3448, 3448, 3456, 3456, 3475, 3475, 3484, 3484], "q = (1/2, 0, 0)": [42, 45, 45, 46, 48, 48, 55, 62, 63, 66, 68, 70, 71, 71, 83, 87, 87, 90, 90, 93, 98, 99, 101, 104, 105, 111, 112, 115, 119, 121, 125, 126, 126, 130, 139, 140, 141, 146, 146, 147, 151, 154, 159, 164, 166, 171, 193, 196, 198, 199, 207, 212, 223, 227, 245, 246, 254, 254, 258, 263, 265, 267, 270, 273, 286, 292, 311, 311, 338, 339, 366, 368, 374, 377, 398, 403, 431, 432, 440, 440, 447, 453, 457, 462, 462, 477, 562, 567, 586, 592, 598, 598, 605, 606, 608, 611, 615, 619, 621, 622, 630, 630, 643, 646, 649, 650, 660, 665, 668, 676, 781, 782, 786, 787, 816, 831, 836, 842, 842, 843, 847, 848, 888, 891, 899, 904, 908, 909, 910, 914, 915, 922, 924, 929, 978, 978, 978, 978, 1085, 1086, 1089, 1089, 1099, 1106, 1117, 1118, 1132, 1136, 1140, 1146, 1639, 1641, 1641, 1642, 1671, 1671, 1672, 1674, 1683, 1685, 1688, 1690, 3319, 3321, 3324, 3326, 3337, 3345, 3345, 3346, 3361, 3363, 3368, 3376, 3383, 3385, 3394, 3415, 3433, 3437, 3438, 3439, 3487, 3491, 3491, 3503], "q = (1/2, 1/2, 0)": [42, 42, 46, 46, 49, 49, 59, 59, 61, 61, 70, 70, 75, 75, 83, 83, 92, 92, 94, 94, 100, 100, 102, 102, 109, 109, 111, 111, 118, 118, 124, 124, 130, 130, 135, 135, 139, 139, 152, 152, 154, 154, 160, 160, 179, 179, 185, 185, 199, 199, 212, 212, 223, 223, 248, 248, 252, 252, 260, 260, 266, 266, 273, 273, 289, 289, 311, 311, 338, 338, 367, 367, 376, 376, 401, 401, 431, 431, 440, 440, 449, 449, 459, 459, 471, 471, 565, 565, 589, 589, 598, 598, 605, 605, 610, 610, 618, 618, 620, 620, 629, 629, 646, 646, 648, 648, 662, 662, 673, 673, 782, 782, 787, 787, 821, 821, 843, 843, 844, 844, 845, 845, 892, 892, 897, 897, 909, 909, 914, 914, 921, 921, 925, 925, 978, 978, 978, 978, 1086, 1086, 1088, 1088, 1107, 1107, 1110, 1110, 1130, 1130, 1149, 1149, 1640, 1640, 1642, 1642, 1671, 1671, 1674, 1674, 1684, 1684, 1689, 1689, 3320, 3320, 3324, 3324, 3341, 3341, 3346, 3346, 3364, 3364, 3369, 3369, 3382, 3382, 3408, 3408, 3435, 3435, 3439, 3439, 3488, 3488, 3498, 3498], "q = (1/2, 0, 1/2)": [42, 42, 44, 44, 47, 47, 55, 55, 58, 58, 66, 66, 69, 69, 79, 79, 88, 88, 94, 94, 99, 99, 107, 107, 109, 109, 114, 114, 119, 119, 124, 124, 128, 128, 135, 135, 140, 140, 146, 146, 152, 152, 171, 171, 181, 181, 196, 196, 196, 196, 219, 219, 226, 226, 245, 245, 249, 249, 257, 257, 261, 261, 273, 273, 289, 289, 315, 315, 332, 332, 370, 370, 375, 375, 400, 400, 433, 433, 439, 439, 449, 449, 461, 461, 471, 471, 561, 561, 587, 587, 597, 597, 608, 608, 614, 614, 614, 614, 621, 621, 630, 630, 644, 644, 650, 650, 660, 660, 674, 674, 783, 783, 786, 786, 820, 820, 838, 838, 842, 842, 849, 849, 890, 890, 898, 898, 910, 910, 914, 914, 919, 919, 926, 926, 978, 978, 978, 978, 1087, 1087, 1090, 1090, 1105, 1105, 1122, 1122, 1133, 1133, 1136, 1136, 1640, 1640, 1642, 1642, 1670, 1670, 1673, 1673, 1685, 1685, 1690, 1690, 3319, 3319, 3323, 3323, 3340, 3340, 3345, 3345, 3362, 3362, 3377, 3377, 3382, 3382, 3405, 3405, 3435, 3435, 3439, 3439, 3490, 3490, 3499, 3499]}, "dispersion_cm-1": {"(ζ, 0, 0)": {"ζ = 0": [0, 0, 0, 38, 41, 49, 50, 52, 52, 57, 58, 65, 66, 71, 82, 83, 86, "…", 3456, 3467, 3471, 3482, 3483], "ζ = 1/4*": [22, 30, 40, 48, 49, 50, 52, 56, 58, 61, 63, 65, 68, 69, 78, "…", 3445, 3481, 3482, 3487, 3494], "ζ = 1/2": [42, 45, 45, 46, 48, 48, 55, 62, 63, 66, 68, 69, 71, 71, 83, 87, "…", 3439, 3487, 3491, 3491, 3503]}, "(0, ζ, 0)": {"ζ = 0": [0, 0, 0, 38, 41, 49, 50, 52, 52, 57, 58, 65, 66, 71, 82, 83, 83, "…", 3457, 3460, 3471, 3472, 3482], "ζ = 1/4*": [11, 13, 28, 34, 36, 51, 51, 53, 54, 59, 61, 63, 66, 71, 78, 82, "…", 3457, 3461, 3467, 3476, 3481], "ζ = 1/2": [22, 22, 25, 25, 51, 51, 53, 53, 57, 57, 63, 63, 65, 65, 77, 77, 83, 83, 89, 89, 93, 93, 106, 106, 107, 107, 117, 117, 124, 124, "…", 3432, 3432, 3448, 3448, 3455, 3455, 3464, 3464, 3479, 3479]}, "(0, 0, ζ)": {"ζ = 0": [0, 0, 0, 38, 41, 49, 50, 52, 52, 57, 58, 65, 67, 71, 82, 83, 83, "…", 3456, 3467, 3471, 3482, 3496], "ζ = 1/4*": [17, 23, 34, 37, 43, 49, 50, 53, 56, 57, 62, 68, 70, 71, 76, "…", 3457, 3471, 3472, 3483, 3493], "ζ = 1/2": [28, 28, 44, 44, 46, 46, 51, 51, 56, 56, 65, 65, 68, 68, 78, 78, 89, 89, 93, 93, 100, 100, 105, 105, 109, 109, 115, 115, 116, 116, "…", 3406, 3406, 3448, 3448, 3456, 3456, 3473, 3473, 3487, 3487]}}, "density_of_states": {"bin_width_cm-1": 200, "percent_of_modes": [27, 13, 9, 12, 13, 6, 0, 0, 6, 0, 0, 0, 0, 0, 0, 0, 8, 5]}, "mean_frequency_cm-1": 925, "mean_frequency_by_element_cm-1": {"Rb": 74, "Ni": 213, "H": 1713, "S": 672, "O": 457}, "debye_temperature_of_the_mean_frequency_K": 1774, "widest_gap_cm-1": 1627, "branch_groups": [{"branches": 54, "range_cm-1": [0, 227], "kinetic_energy_percent": {"O": 61, "Rb": 22}}, {"branches": 12, "range_cm-1": [241, 292], "kinetic_energy_percent": {"O": 84, "H": 10}}, {"branches": 2, "range_cm-1": [311, 320], "kinetic_energy_percent": {"O": 90}}, {"branches": 2, "range_cm-1": [331, 347], "kinetic_energy_percent": {"O": 91}}, {"branches": 4, "range_cm-1": [366, 383], "kinetic_energy_percent": {"O": 68, "Ni": 25}}, {"branches": 2, "range_cm-1": [398, 411], "kinetic_energy_percent": {"O": 91}}, {"branches": 10, "range_cm-1": [424, 477], "kinetic_energy_percent": {"O": 91}}, {"branches": 2, "range_cm-1": [561, 574], "kinetic_energy_percent": {"H": 70, "O": 23}}, {"branches": 18, "range_cm-1": [586, 650], "kinetic_energy_percent": {"O": 50, "H": 37, "S": 13}}, {"branches": 4, "range_cm-1": [657, 680], "kinetic_energy_percent": {"H": 90}}, {"branches": 4, "range_cm-1": [776, 802], "kinetic_energy_percent": {"H": 92}}, {"branches": 8, "range_cm-1": [816, 853], "kinetic_energy_percent": {"H": 93}}, {"branches": 12, "range_cm-1": [887, 935], "kinetic_energy_percent": {"H": 95}}, {"branches": 4, "range_cm-1": [978, 979], "kinetic_energy_percent": {"O": 99}}, {"branches": 12, "range_cm-1": [1077, 1170], "kinetic_energy_percent": {"O": 53, "S": 45}}, {"branches": 4, "range_cm-1": [1639, 1643], "kinetic_energy_percent": {"H": 94}}, {"branches": 4, "range_cm-1": [1669, 1674], "kinetic_energy_percent": {"H": 94}}, {"branches": 4, "range_cm-1": [1683, 1691], "kinetic_energy_percent": {"H": 93}}, {"branches": 24, "range_cm-1": [3318, 3514], "kinetic_energy_percent": {"H": 94}}], "zero_point_energy_meV_per_atom": 172.0, "vibrational_free_energy_meV_per_atom": {"50 K": 172, "100 K": 170, "200 K": 161, "298 K": 147, "600 K": 79, "1000 K": -55}, "vibrational_entropy_J_per_K_mol_atoms": {"50 K": 2.0, "100 K": 5.4, "200 K": 11.2, "298 K": 16.0, "600 K": 26.9, "1000 K": 36.8}, "isochoric_heat_capacity_J_per_K_mol_atoms": {"50 K": 3.4, "100 K": 6.5, "200 K": 10.4, "298 K": 13.2, "600 K": 18.0, "1000 K": 20.6}, "isochoric_specific_heat_at_298_K_J_per_g_K": 0.775, "mean_on_site_force_constant_N_per_m": {"Rb": 35, "Ni": 230, "H": 258, "S": 1227, "O": 441}, "rms_displacement_along_one_axis_at_298_K_Å": {"Rb": 0.164, "Ni": 0.12, "H": 0.184, "S": 0.127, "O": 0.155}, "rms_displacement_along_one_axis_at_0_K_Å": {"Rb": 0.057, "Ni": 0.048, "H": 0.135, "S": 0.05, "O": 0.072}, "rms_displacement_by_axis_at_298_K_Å": {"Rb": {"a": 0.165, "b": 0.161, "c": 0.16}, "Ni": {"a": 0.122, "b": 0.123, "c": 0.116}, "H": {"a": 0.184, "b": 0.186, "c": 0.18}, "S": {"a": 0.133, "b": 0.127, "c": 0.121}, "O": {"a": 0.158, "b": 0.153, "c": 0.155}}}, "ground_state": {"method": "r²SCAN+U", "program": "dft", "energy_above_hull_meV_per_atom": 0, "magnetic_order": "ferromagnetic", "kind_of_order_is_decided_in_this_method": false}, "notes_on_the_results": {"notes": ["The zone's boundary is listed only where a wave doubles the cell. The softest mode there has 42% of its kinetic energy on O, 33% on Rb, 12% on S and 11% on Ni, and moves the atoms mostly along a.", "The forces are those of its calculated ferromagnetic order at 0 K.", "The remaining notes are on the crystal's structure and ground state.", "The magnetic order is undecided, since the lowest states are too close to rank with confidence."]}, "run_times": {"this_property": ["r²SCAN+U single point, 431 runs (spin-polarised): from 22 s (62 atoms, 24 k-points) to 4.6 min (124 atoms, 12 k-points) on 16 vCPUs, summing to 12 h.", "PBEsol+U single point, 2 runs (62 atoms, spin-polarised): 21 s (20 k-points) and 50 s (63 k-points) on 16 vCPUs (Intel Xeon).", "PBEsol+U relaxation (62 atoms, 20 k-points, spin-polarised, 6 steps): 41 s on 16 vCPUs (Intel Xeon).", "PBEsol+U single point with band energies, 2 runs (62 atoms, 63 k-points, spin-polarised): 95 s (bands at 22 k-points) and 3.3 min (bands at 70 k-points) on 16 vCPUs (Intel Xeon).", "PBEsol+U DFPT permittivity and Born charges with their ground state (62 atoms, 20 k-points, further k-points of its own for the field's response, spin-polarised): 3.2 min on 16 vCPUs (Intel Xeon).", "phonopy, phonon spectrum and thermal properties from given force constants (62 atoms): 79 s on 4 vCPUs (Intel Xeon).", "phonopy, phonon density of states from given force constants (62 atoms): 8 s on 4 vCPUs (Intel Xeon).", "phonopy, phonon dispersion from given force constants (62 atoms): 6 s on 4 vCPUs (Intel Xeon).", "Together these used 196 vCPU-hours."]}}